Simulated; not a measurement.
{"formula": "Y2MgS4", "space_group": "Fd-3m", "property": "point defect", "of": {"defect": "Ni on Mg's site"}, "method": {"name": "HSE06 supercell at one k-point, with the atoms held where r²SCAN left them after a search in PBEsol, and corrected for its size", "program": "VASP 6.6.1, with our DFT code for the band gap and the permittivities, and pydefect 0.10.1 for the correction", "known_error": "Twelve levels of V to Ni in five semiconductors, none an oxide or halide, lay 0.2 eV too near the valence band on average and up to 0.75."}, "notes": ["VASP then ran HSE06 on five of the defect's structures and on the perfect cell, with the atoms held. Those are the states that were stable in r²SCAN or might become so, with any other spin that lay lowest in PBEsol but that neither of the two could hold, and the hybrid hasn't tested any other charge. The valence-band top is the perfect cell's highest level, moved by r²SCAN's step from its k-point to the true top, and the gap of 2.8 eV is HSE06's by our DFT code.", "Where Ni has a partly filled d or f shell, its levels are less sure, since its structures and spins come from semilocal functionals, and a hybrid too can misplace such a shell.", "The remaining notes are on the crystal's structure and ground state.", "The gap in r²SCAN is typically 20 to 30% too narrow, by our tests."], "caution": "Some of these results are doubtful; see the notes after them.", "values": {"host_band_gap_eV": 2.78, "stable_charges": null, "transition_levels": [{"charges": "+4/0", "above_valence_band_eV": null, "below_conduction_band_eV": null}, {"charges": "0/-1", "above_valence_band_eV": null, "below_conduction_band_eV": null}]}, "structure": {"origin_choice": 2, "cell": {"a": 11.141}, "sites": [["Y", "16c", 0, 0, 0], ["Mg", "8b", 0.375, 0.375, 0.375], ["S", "32e", 0.2456, 0.2456, 0.2456]], "relaxed_in": "r²SCAN", "starting_structure": "a calculated one from the Materials Project"}, "ground_state": {"method": "r²SCAN", "program": "our DFT code", "energy_above_hull_meV_per_atom": 11, "magnetic_order": "none"}, "notes_on_the_results": {"notes": ["Charges from +4 to −2 were calculated, in a supercell of 56 atoms whose images lie 11.1 Å apart. There, at one mean-value k-point, away from Γ, VASP relaxed 40 defect structures with PBEsol, and then, with r²SCAN, the best at each charge that the defect held. A relaxation stops, often at its first step in the second functional, once it is predicted to gain under 4 meV more in the first or 8 meV in the second, and that gain is counted. One that runs out of steps may have up to 50 meV left. The size correction (after Kumagai and Oba) uses a static permittivity of 11.8.", "As the Fermi level rises through the gap, the defect's charge seems to go from +4 to 0, then −1. (+4/0) isn't settled: at a charge of +2, a further electron may well be held like the one before it, but this method can't show by how much. The charge of 0 may not be stable at all, since the state at a charge of +2 may lie lower. (0/−1) isn't settled, and came out 2.35 eV above the valence-band top and 0.43 eV below the conduction-band bottom.", "Counting from the valence-band top, the study from r²SCAN's energies, in the same gap, has (+1/0) at 0.52 eV; (0/−1) at 2.28 eV.", "At a charge of 0, with two unpaired electrons and 90% of the atoms' spin on one Ni, it has 4 S at 2.39 Å, where Mg had 4 S at 2.50 Å. At a charge of −1, with one unpaired electron and 98% of the atoms' spin on one Ni, it has 4 S at 2.41 to 2.43 Å, where Mg had 4 S at 2.50 Å. At a charge of +4, it has 4 S at 2.12 to 2.30 Å, where Mg had 4 S at 2.50 Å (of which 1 S is now 3.45 Å away), and lies 2.1 Å off the site, and one S atom has moved 2.7 Å towards the defect's site, and two S have formed a bond of 2.08 Å.", "These further numbers aren't settled. By HSE06's own states, at +4, +3, +1, 0 and −1, (+4/0) lies 0.04 eV above the valence-band top.", "No charge more positive than +4 was calculated, though it may reach one, so a level may be missing. At a charge of +4 it has moved so far that it is really an interstitial beside a vacancy. An electron that might trap itself beside it wasn't sought. Only the nearest neighbours are listed, so longer bonds may be left out.", "HSE06 often makes so wide a gap too narrow, by a few tenths of an eV or, in the widest, by over 2 eV, so levels may lie further from one edge or both than is given, and one just inside the true gap may be missed."]}, "run_times": {"this_property": ["Our DFT code, r²SCAN single point (14 atoms, 3×3×3 k-mesh): 5 s on 4 vCPUs (Intel Xeon).", "Our DFT code, HSE06 single point (14 atoms, 3×3×3 k-mesh): 12 s on 16 vCPUs (AMD EPYC).", "Our DFT code, r²SCAN single point with band energies (14 atoms, 4×4×4 k-mesh, bands at 4 k-points): 7 s on 4 vCPUs (Intel Xeon).", "Our DFT code, r²SCAN DFPT Γ-point phonons, permittivity and Born charges with their ground state (14 atoms, 4×4×4 k-mesh, further k-points of its own for the field's response): 35 s on 16 vCPUs (AMD EPYC).", "pydefect, finite-size charge corrections, 45 runs: 2 to 4 s each on 4 vCPUs, summing to 1.7 min.", "Its runs, timed or not, include those on the perfect crystal, and the semilocal search for the defect's structures."]}}